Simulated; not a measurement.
{"formula": "Ag2PO3F", "space_group": "C2/c", "property": "surface energy and band edges", "of": {"face": "(0 0 1)", "termination": "half a plane of Ag, with O at 1.00 Å beneath it as cut"}, "method": {"name": "r²SCAN on a slab", "program": "dft"}, "notes": ["The cut leaves half of one plane on each side, and a face that ends in a whole plane can have very different values.", "The cut breaks 19.6 Ag–O (2.44 to 2.64 Å) bonds per nm², for the two new faces together.", "The slab is bare and stoichiometric. A learned potential (PET-OMat) chose its cut and starting positions, from which r²SCAN relaxed it.", "The remaining notes are on the crystal's structure and ground state.", "r²SCAN puts Cu's and Ag's filled d levels too high, so such a compound's gap is typically 0.8 to 1.5 eV too narrow, and can close."], "caution": "Some of these results are doubtful; see the notes after them.", "structure": {"cell": {"a": 9.35, "b": 5.446, "c": 14.825, "beta": 84.83}, "sites": [["Ag", "4a", 0, 0, 0], ["Ag", "4e", 0, 0.0336, 0.25], ["Ag", "8f", 0.1255, 0.4466, 0.6768], ["P", "8f", 0.1947, 0.4506, 0.883], ["O", "8f", 0.0802, 0.2547, 0.8751], ["O", "8f", 0.1539, 0.1491, 0.1146], ["O", "8f", 0.1839, 0.3364, 0.3176], ["F", "8f", 0.1571, 0.4339, 0.4805]], "relaxed_in": "r²SCAN", "starting_structure": "a measured one from the Crystallography Open Database", "slab": {"atoms": 56, "thickness_A": 14.8, "surface_cell": {"a": 5.45, "b": 9.35, "gamma": 90.0}}}, "values": {"surface_energy_J_per_m2": null, "ionisation_energy_eV": null, "electron_affinity_eV": null}, "ground_state": {"method": "r²SCAN", "program": "dft", "energy_above_hull_meV_per_atom": 4, "magnetic_order": "none"}, "notes_on_the_results": {"notes": ["More than 3.5 Å below the face, neighbouring atoms move 0.6 Å against each other as the slab relaxes, so it may no longer be a piece of this crystal. So its figures are unreliable, and none is given as a value."], "on_the_method": {"known_error": "None applies, since it gives no value."}}, "run_times": {"this_property": ["The learned potential PET-OMat, first guess at the structure, which DFT may not use (28 atoms): 11 s on 4 vCPUs (Intel Xeon).", "The learned potential PET-OMat, screening and relaxations of candidate slabs, 4 runs: from 3.6 min (at most 128 atoms, 1 face) to 16 min (at most 128 atoms, 14 faces) on 16 vCPUs (AMD EPYC), summing to 33 min.", "r²SCAN relaxation in a fixed cell, 6 runs (6 k-points, cell with vacuum): from 71 s (56 atoms, 11 steps) to 4.5 min (140 atoms, 6 steps) on 16 vCPUs (Intel Xeon), summing to 13 min.", "r²SCAN single point, 10 runs: from 19 s (56 atoms, 24 k-points) to 2.9 min (140 atoms, 8 k-points, cell with vacuum) on 16 vCPUs (Intel Xeon), summing to 10 min.", "r²SCAN single point (28 atoms, 48 k-points): 47 s on 4 vCPUs (Intel Xeon).", "r²SCAN single point with band energies, 2 runs (cell with vacuum): 3.7 min (112 atoms, 12 k-points, bands at 22 k-points) and 6.2 min (140 atoms, 8 k-points, bands at 18 k-points) on 16 vCPUs (Intel Xeon).", "r²SCAN single point with band energies, 2 runs (28 atoms, bands at 1 k-point): 22 s (30 k-points) and 27 s (42 k-points) on 4 vCPUs (Intel Xeon).", "HSE06 single point with band energies (28 atoms, 42 k-points, bands at 2 k-points): 70 s on 16 vCPUs (AMD EPYC).", "HSE06 single point, 2 runs (cell with vacuum): 4.0 min (56 atoms, 6 k-points) and 7.9 min (84 atoms, 3 k-points) on 16 vCPUs (Intel Xeon).", "Together these used 21 vCPU-hours.", "These runs were for 4 cuts of its faces together."]}}